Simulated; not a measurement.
{"formula": "MgHgTe2", "space_group": "I-42d", "property": "point defect", "of": {"defect": "Te on Hg's site"}, "method": {"name": "HSE06 supercell at one k-point, with the atoms held where r²SCAN+rVV10 left them after a search in PBEsol, and corrected for its size", "program": "VASP 6.6.1, with our DFT code for the band gap and the permittivities, and pydefect 0.10.1 for the correction"}, "notes": ["Charges from +4 to −2 were calculated, in a supercell of 48 atoms whose images lie 12.1 Å apart. There, at one mean-value k-point, away from Γ, VASP relaxed 31 defect structures with PBEsol, and then, with r²SCAN+rVV10, the best at each charge that the defect held. A relaxation stops, often at its first step in the second functional, once it is predicted to gain under 4 meV more in the first or 8 meV in the second, and that gain is counted. One that runs out of steps may have up to 50 meV left. The size correction (after Kumagai and Oba) uses a static permittivity of 12.3 to 13.8 by axis.", "Only the nearest neighbours are listed, so longer bonds may be left out.", "The remaining notes are on the crystal's structure and ground state.", "The gap in r²SCAN+rVV10 is typically 20 to 30% too narrow, by our tests.", "With spin–orbit coupling a gap in r²SCAN+rVV10 is usually too narrow, so it needn't be nearer the real one than the gap without."], "caution": "Some of these results are doubtful; see the notes after them.", "values": {"host_band_gap_eV": 1.63, "stable_charges": [2, 1, 0, -2], "transition_levels": [{"charges": "+2/+1", "above_valence_band_eV": 0.35, "below_conduction_band_eV": 1.28}, {"charges": "+1/0", "above_valence_band_eV": 0.51, "below_conduction_band_eV": 1.13}, {"charges": "0/-2", "above_valence_band_eV": 1.34, "below_conduction_band_eV": 0.3}]}, "structure": {"cell": {"a": 6.464, "c": 13.029}, "sites": [["Mg", "4a", 0, 0, 0], ["Hg", "4b", 0, 0, 0.5], ["Te", "8d", 0.2431, 0.25, 0.125]], "relaxed_in": "r²SCAN+rVV10", "starting_structure": "a calculated one from the Alexandria database"}, "ground_state": {"method": "r²SCAN+rVV10", "program": "our DFT code", "energy_above_hull_meV_per_atom": 15, "magnetic_order": "none"}, "notes_on_the_results": {"notes": ["VASP then ran HSE06 on five of the defect's structures and on the perfect cell, with the atoms held. Those are the states that were stable in r²SCAN or might become so, and the hybrid hasn't tested any other charge. The valence-band top is the perfect cell's highest level, moved by r²SCAN's step from its k-point to the true top, and the gap of 1.6 eV is HSE06's by our DFT code. These values leave out spin–orbit coupling, which narrows the ground state's gap by 0.24 eV.", "As the Fermi level rises through the gap, the defect's charge goes from +2 to +1, then 0, then −2. (+2/+1) lies 0.35 eV above the valence-band top and 1.28 eV below the conduction-band bottom. (+1/0) lies 0.51 eV above the valence-band top and 1.13 eV below the conduction-band bottom. (0/−2) lies 1.34 eV above the valence-band top and 0.30 eV below the conduction-band bottom. It takes more than one electron at once (negative U), and there the charge −1 lies 0.19 eV higher.", "Counting from the valence-band top, the study from r²SCAN+rVV10's energies, in the same gap, has (+2/+1) at 0.29 eV; (+1/0) at 0.53 eV; (0/−2) at 1.24 eV.", "At a charge of +2, it has 4 Te at 2.94 to 2.99 Å, where Hg had 4 Te at 2.83 Å. At a charge of +1, with one unpaired electron and 87% of the atoms' spin on two Te, it has 4 Te at 2.92 to 3.36 Å, where Hg had 4 Te at 2.83 Å, and lies 0.7 Å off the site. At a charge of 0, it has 3 Te at 2.93 to 2.96 Å, where Hg had 4 Te at 2.83 Å (of which 1 Te is now 3.73 Å away), and lies 1.1 Å off the site. At a charge of −2, it has 2 Te at 2.83 to 3.22 Å and 2 Mg at 2.88 to 2.91 Å, where Hg had 4 Te at 2.83 Å (of which 2 Te are now 3.89 Å away), and lies 1.9 Å off the site, and one Te atom has moved 1.3 Å away from the defect's site.", "That near the conduction-band bottom, and at so high a charge, (0/−2) may not lie in the gap at all, given the error of the correction for the cell's size.", "The charge +1 is stable by only 0.08 eV, which is within this method's error, so it may not be stable at all.", "Another form of this crystal is 3 meV per atom lower, so this one may be unstable to a distortion that this supercell can't hold."], "on_the_method": {"known_error": "This sort of defect wasn't checked systematically, but donors' levels deeper than 0.1 eV were 0.3 eV from measured ones on average, and anion vacancies' 0.5 eV."}}, "run_times": {"this_property": ["Our DFT code, r²SCAN single point, 2 runs (8 atoms): 9 s (32 k-points) and 13 s (147 k-points) on 4 vCPUs (AMD EPYC).", "Our DFT code, r²SCAN single point with band energies, 3 runs (8 atoms): from 9 s (32 k-points, bands at 3 k-points) to 14 s (75 k-points, bands at 4 k-points) on 4 vCPUs (AMD EPYC), summing to 36 s.", "Our DFT code, HSE06 single point (8 atoms, 75 k-points): 50 s on 16 vCPUs (AMD EPYC).", "Our DFT code, r²SCAN DFPT Γ-point phonons, permittivity and Born charges with their ground state (8 atoms, 75 k-points, further k-points of its own for the field's response): 32 s on 16 vCPUs (AMD EPYC).", "pydefect, finite-size charge corrections, 33 runs: 2 to 3 s each on 4 vCPUs, summing to 75 s.", "Its runs, timed or not, include those on the perfect crystal, and the semilocal search for the defect's structures."]}}